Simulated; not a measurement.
{"formula": "Ta5CrRu4", "space_group": "P4/mmm", "property": "orbital make-up of the electronic states", "method": {"name": "r²SCAN, with Löwdin's projections of the states", "program": "our DFT code", "known_error": "In our tests on 61 crystals, our DFT code and VASP agreed within 0.05 eV on a centre and 1 point on a share nine times in ten, but another choice of orbitals often changes a share by 10 to 60% of itself, and typically moves a centre by 0.1 eV, or by 0.3 for an early metal's d and 0.7 for a metal's p."}, "notes": ["Our DFT code projects the states on free atoms' orbitals, made orthogonal by Löwdin's method, and our own script averages over energy, so counts and shares are approximate.", "A shell's centre is the mean energy of the middle 80% of its filled states, over all its element's atoms, and its marks are the means around their 10% and 90% points. Its count includes its share of the bonds, so a formally empty shell has one too.", "Energies are from the Fermi level, and states are counted down to −12 eV, or −17 for Ta 5d and Cr 3d. A shell may have gaps between its marks, so its centre is a mean and needn't be a level. Weight in a distant band can pull a mark far out, and the centre too.", "Densities of states are of both spins, and are converged to about 5%, except beside narrow peaks and in dips. Those at the Fermi level are averaged over about 0.1 eV, so beside a steep edge they take in its tail.", "The rest of the states lies in shells that aren't named, such as most elements' outer s, or in no orbital, as between the atoms. Most metals' empty p shells aren't projected on, so their neighbours' counts and shares take in part of that weight.", "These states are calculated without spin–orbit coupling, which would split Ta 5d.", "The remaining notes are on the crystal's structure and ground state.", "r²SCAN puts the magnetic metals Cr, Fe and Co too low in energy beside many of their compounds, so one that has been made can seem unstable, most of all where that element is among its competing phases."], "caution": "The crystal's structure or ground state is in some doubt; see the notes after the results.", "structure": {"cell": {"a": 3.087, "c": 16.303}, "sites": [["Ta", "1a", 0, 0, 0], ["Ta", "2g", 0, 0, 0.206], ["Ta", "2g", 0, 0, 0.4086], ["Cr", "1d", 0.5, 0.5, 0.5], ["Ru", "2h", 0.5, 0.5, 0.1134], ["Ru", "2h", 0.5, 0.5, 0.3056]], "relaxed_in": "r²SCAN", "starting_structure": "a calculated one from the Alexandria database"}, "values": {"filled_shells": {"Ta 5d": {"electrons_per_atom": 3.8, "centre_eV": -3.3, "lower_mark_eV": -5.5, "upper_mark_eV": -0.9}, "Cr 3d": {"electrons_per_atom": 5.3, "centre_eV": -1.87, "lower_mark_eV": -3.9, "upper_mark_eV": -0.6}, "Ru 4d": {"electrons_per_atom": 7.3, "centre_eV": -3.52, "lower_mark_eV": -5.4, "upper_mark_eV": -1.6}}, "states_at_the_fermi_level_per_eV_per_atom": 0.42, "mean_states_per_eV_per_atom_in_ranges_from_the_fermi_level": {"−1.5 to 0 eV": 0.56, "−0.3 to 0 eV": 0.5, "0 to 0.3 eV": 0.52, "0 to 1.5 eV": 1.08}, "shares_at_the_fermi_level_percent": {"Ta 5d": 46, "Ru 4d": 36, "Cr 3d": 6, "the rest": 12}, "states_at_the_fermi_level_per_eV_per_atom_of_its_element": {"Ta 5d": 0.39, "Cr 3d": 0.26, "Ru 4d": 0.38}}, "ground_state": {"method": "r²SCAN", "program": "our DFT code", "energy_above_hull_meV_per_atom": 44, "magnetic_order": "ferromagnetic", "kind_of_order_is_decided_in_this_method": false}, "notes_on_the_results": {"notes": ["Within 1.5 eV of the Fermi level the density of states, per eV and atom and averaged over about 0.1 eV, is highest (1.43) at the upper end of that range. Within 1.5 eV of the Fermi level it is lowest (0.42) at the Fermi level.", "The remaining notes are on the crystal's structure and ground state.", "The magnetic order is undecided, since the lowest states are too close to rank with confidence. DFT often gives a metal weak moments that the real one lacks, so this one's may not be real."]}, "run_times": {"this_property": ["Our DFT code, r²SCAN single point with density of states (10 atoms, 432 k-points, 1,764-point k-mesh for the density of states, spin-polarised): 34 s on 16 vCPUs (AMD EPYC)."]}}